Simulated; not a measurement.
{"formula": "SrScSi4N7", "space_group": "P6_3mc", "property": "Bader charges", "method": {"name": "r²SCAN, with Bader's analysis of the density", "program": "our DFT code", "known_error": "In our tests on over 100 crystals, our DFT code's and VASP's mean charges of an element differed by 0.01 e in the median, and by about 0.3 e at most, in perchlorates, where our DFT code's match a calculation with all the electrons."}, "notes": ["Sites are numbered by element in the order of the structure's list, and are given only where an element's atoms differ by 0.05 e or more.", "A Bader charge is not an oxidation state: in a salt it's usually smaller, and in an alloy it also counts how the atoms share the space.", "Our own script averages the atoms' charges, and gives any maximum of the density on a bond between two like atoms of a non-metal or metalloid to those atoms.", "The remaining notes are on the crystal's structure and ground state.", "The gap in r²SCAN is typically 20 to 30% too narrow, by our tests."], "values": {"mean_charges_e": {"Sr": 1.57, "Sc": 2.05, "Si": 3.15, "N": -2.32}, "charges_of_unlike_sites_e": {"N1": -2.42, "N2": -2.31, "N3": -2.3}, "mean_basin_volumes_Å3": {"Sr": 16.5, "Sc": 8.5, "Si": 3.3, "N": 15.2}}, "structure": {"cell": {"a": 5.898, "c": 9.603}, "sites": [["Sr", "2b", "1/3", "2/3", 0], ["Sc", "2b", "1/3", "2/3", 0.3727], ["Si", "2a", 0, 0, 0.4463], ["Si", "6c", 0.1736, 0.8264, 0.6826], ["N", "2a", 0, 0, 0.2546], ["N", "6c", 0.1572, 0.8428, 0.5051], ["N", "6c", 0.4921, 0.5079, 0.7393]], "relaxed_in": "r²SCAN", "starting_structure": "a calculated one from the Materials Cloud three-dimensional crystals database, as copied in the data set Massive Atomic Diversity"}, "ground_state": {"method": "r²SCAN", "program": "our DFT code", "energy_above_hull_meV_per_atom": 0, "magnetic_order": "none"}, "run_times": {"this_property": ["Our DFT code, r²SCAN single point with Bader charges (26 atoms, 196 k-points): 61 s on 4 vCPUs (AMD EPYC)."]}}